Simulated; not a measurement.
{"formula": "KCr2O4", "space_group": "P2/m", "property": "magnetic ordering temperature, exchange couplings and magnons", "method": {"name": "r²SCAN linear response, with a classical Monte Carlo", "program": "The DFT code and UppASD 6.0.2"}, "notes": ["These values belong to the calculated collinear order, which may well not be the real one, and another order would have others.", "The spins are turned slightly, with all the electrons free to relax, and the energy is mapped on E = −Σ J e·e over pairs of unit vectors, so a positive J favours parallel spins.", "The response leaves out the U with which the crystal was relaxed.", "The Curie–Weiss temperature is much rougher than an ordering temperature, and can have the wrong sign where couplings compete.", "A coupling's neighbours are the number of such pairs that an atom of its first site has, on average.", "An element's sites are numbered as they come in the structure.", "The remaining notes are on the crystal's structure and ground state.", "r²SCAN+U can choose the wrong magnetic order, or give one to a crystal that really has none."], "caution": "Some of these results are doubtful; see the notes after them.", "values": {"curie_temperature_K": 223, "mean_field_temperature_K": 408, "curie_weiss_temperature_K": 406, "model_keeps_the_order": true, "magnon_bandwidth_meV": 128, "spin_wave_stiffness_meV_Å2": 55, "exchange_stiffness_pJ_per_m": 1.2, "mean_spins_with_what_they_induce_μB": {"Cr1": 2.47, "Cr2": 2.53}, "chief_couplings": [{"pair": "Cr1–Cr2", "distance_Å": 2.91, "neighbours": 4, "J_meV": 13.9}, {"pair": "Cr1–Cr2", "distance_Å": 5.11, "neighbours": 4, "J_meV": 1.0}, {"pair": "Cr1–Cr2", "distance_Å": 7.67, "neighbours": 4, "J_meV": -0.34}, {"pair": "Cr1–Cr2", "distance_Å": 7.67, "neighbours": 8, "J_meV": 0.0}, {"pair": "Cr1–Cr1", "distance_Å": 2.97, "neighbours": 2, "J_meV": 21.1}, {"pair": "Cr1–Cr1", "distance_Å": 5.83, "neighbours": 4, "J_meV": 2.1}, {"pair": "Cr1–Cr1", "distance_Å": 5.93, "neighbours": 2, "J_meV": 1.8}, {"pair": "Cr2–Cr2", "distance_Å": 2.97, "neighbours": 2, "J_meV": 15.4}, {"pair": "Cr2–Cr2", "distance_Å": 5.83, "neighbours": 4, "J_meV": 2.1}]}, "structure": {"cell": {"a": 5.015, "b": 2.965, "c": 6.444, "beta": 105.6}, "sites": [["K", "1a", 0, 0, 0], ["Cr", "1f", 0, 0.5, 0.5], ["Cr", "1g", 0.5, 0, 0.5], ["O", "2m", 0.2191, 0, 0.6562], ["O", "2n", 0.2785, 0.5, 0.3395]], "relaxed_in": "r²SCAN+U (U = 1 eV on Cr)", "starting_structure": "a guess, made by putting other elements into another crystal's structure, and relaxing or resizing it with learned potentials"}, "ground_state": {"method": "r²SCAN+U", "program": "dft", "energy_above_hull_meV_per_atom": 77, "magnetic_order": "ferromagnetic", "kind_of_order_is_decided_in_this_method": false}, "notes_on_the_results": {"notes": ["An oxide or a halide without a gap is often a false metal, whose couplings can be far from the real crystal's.", "In this calculation it is a metal.", "All of one atom's couplings add up to: Cr1 +113, Cr2 +97.5 meV. The model fades them out between 12 and 24 Å, and each sum is of the faded ones, though the chief couplings are given whole.", "In the model this order is stable against every small turn, so no spiral, canting or other order lies lower.", "In one direction its order has next to no stiffness, since its layers or chains are hardly coupled or since couplings cancel, and a lone layer or chain of such spins never quite orders. So the Monte Carlo's figure is only an estimate: the temperature at which the order spreads across the finite sample that was simulated, or across one of its layers. Whether and where the real crystal orders would depend on its anisotropy and on quantum fluctuations, which are left out.", "The magnons are from linear spin-wave theory without anisotropy. Their stiffness is the geometric mean of three principal values that run from 4.0 to 210 meV Å². The higher magnons would be broadened by the electrons' spin flips.", "The response is on a k-mesh of 960 points, with a smearing of 0.1 eV.", "A metal's distant couplings converge slowly. In our test on 142 metals of up to 16 atoms, by the force theorem, a k-mesh 1.5 times as fine, with the couplings faded out by 36 Å, changed the mean-field temperature by a median 1%. It changed those stiffnesses and magnon speeds that we would give as values by a median 3%, and one in ten by over 14%, and it reversed the order's stability against small turns in 9 of the metals.", "The remaining notes are on the crystal's structure and ground state.", "The crystal's relaxation began in space group P-1 with 7 atoms in the primitive cell, and ended within 0.03 Å of the higher symmetry of space group P2/m.", "Learned potentials relaxed some other structures of this formula and put them higher, and DFT didn't calculate them, so one may still be lower.", "The magnetic order is undecided, since the lowest states are too close to rank with confidence.", "The crystal comes out as a metal with its U, which suits insulators: a U favours moments, and an order of charges or orbitals that would open a gap can be missed."]}, "run_times": {"this_property": ["r²SCAN single point (7 atoms, 144 k-points, spin-polarised, light settings): 10 s on 4 vCPUs (AMD EPYC).", "r²SCAN single point with exchange couplings (7 atoms, 960 k-points, spin-polarised): 9.6 min on 4 vCPUs (Intel Xeon).", "UppASD, classical Heisenberg Monte Carlo temperature scan with the model's ground state and spin waves (2 spins and 1,242 couplings per cell, supercells of some thousands of spins): 5.9 min on 2 vCPUs (AMD EPYC).", "Together these used 51 vCPU-minutes."]}}